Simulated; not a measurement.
{"material": "AlN with Mg on 16.7% of the cation sites and Si on 16.7% of the cation sites, as a (0001) film at +2% biaxial strain", "wanted": "its permittivity, stiffness and piezoelectric constants", "series": ["AlN with 8 Mg on cation sites and 8 X on cation sites, in a cell of 48 formula units, as a film at +2% strain: the element X changes", "AlN with n Mg on cation sites and n Si on cation sites, in a cell of 48 formula units, as a film at +2% strain: the number n changes", "AlN with 8 Mg on cation sites and 8 Si on cation sites, in a cell of 48 formula units, as a film: the strain changes", "AlN with 8 X on cation sites and 8 Si on cation sites, in a cell of 48 formula units, as a film at +2% strain: the element X changes"], "method": "Plane-wave PAW DFT in our DFT code, at 0 K, in a neutral periodic cell of 48 formula units, Al32Mg8Si8N48, with a smooth cutoff centred at 570 eV (510 in HSE06). Structures were searched with the learned potential PET-MAD, and relaxed on the forces of r²SCAN+rVV10. The cations are in one fixed quasi-random arrangement. The film is a bulk cell with no surfaces, whose plane is held at this strain from the same composition's stress-free wurtzite phase (positive is tensile). Its height is free. Values in r²SCAN, PBEsol and LDA are each relaxed again in that functional, on its own lattice. Gaps are between the last filled and the first empty level on four k-points that include Γ, after a search for lower electronic states, and HSE06's are on the r²SCAN+rVV10 structures. Optical permittivities and Born charges are by perturbation theory, on k-points that our DFT code refines. The ions' harmonic response, the stiffness and the Berry phases are by finite differences on the k-point (¼, ¼, ¼).", "definitions": "Permittivities are relative and at fixed strain, stiffnesses are at fixed field, and piezoelectric constants are the proper ones. All are those of one domain, with no part from moving walls, hopping defects or a change of phase. Axis 3 is c, from a cation to the anion that it bonds along c, and the tensors are averaged about it. d33f = e33/C33 and e31f = e31 − e33·C13/C33 are a clamped film's, kt² = e33²/(e33² + ε₀·ε33·C33), and the sound speed is the longitudinal one at open circuit. Stiffnesses are the slopes of the stress in the strained state, and C13 is that of σ3. The effective polar frequency is that at which one vibration with all the Born charges' strength would give the ions' part of the permittivity. The shifts are means along axis 3, for a field or a strain along it, and linearity is tested only there. Coordinations are Hoppe's effective ones.", "known_errors": ["Mean errors of r²SCAN+rVV10 against measurements at room temperature, with marks that were set beforehand: undoped wurtzites' stiffness, 5% on 15 values (mark 10%); undoped wurtzites' piezoelectric constants, 17% on 6 values (mark 20%); undoped wurtzites' static permittivity, 8% on 5 values (mark 15%); AlScN's stiffness, 5% on 14 values (mark 10%) and 8% on 6 changes with doping (mark 50%); AlScN's piezoelectric constants e, 10% on 11 values (mark 20%) and 22% on 2 changes with doping (mark 50%); AlScN's piezoelectric constants d, 13% on 7 values (mark 30%); d33 in wurtzite alloys other than AlScN, 57% on 4 values (mark 30%), which misses; their gain in d33, 37% on 6 changes with doping (mark 50%); AlN alloys' coupling, 36% on 7 values (mark 30%) and 65% on 2 changes with doping (mark 50%), which misses; AlN alloys' sound speed, 6% on 5 values (mark 7%) and 20% on 3 changes with doping (mark 50%); AlN alloys' static permittivity, 19% on 8 values (mark 20%); wurtzites' optical permittivity, 12% on 11 values (mark 10%) and 37% on 5 changes with doping (mark 50%), which misses.", "For AlN and its alloys alone, the sizes were off by these amounts: static permittivity −35 to +15% (9 values); constants e −13 to +24% (14 values); constants d −22 to +28% (9 values); coupling −4 to +94% (7 values); stiffness −16 to +14% (19 values); optical permittivity −6 to −3% (3 values).", "Most alloys' measured values are films' or resonators', and laboratories differ by up to about half, so that error may not all be the method's. Strained films, GaN's piezoelectric constants and hosts other than AlN, GaN and ZnO weren't checked against measurements.", "Against denser k-meshes, in three alloys, the semilocal permittivities, stiffnesses and e33 moved by 0.2% at most, and the shears' e by under 2%.", "In 8 polar cells VASP, along our DFT code's patterns of shifts, differed on average by 12.6% in the ions' part of ε33, 1.2% in e33 and 0.3% in C33.", "In 12 nitride alloys, the standard deviation between two or three quasi-random arrangements was 0 to 8% in e33, 1 to 12% in d33f and 0 to 5% in ε33."], "phases": {"wurtzite": {"static_permittivity_33": {"r²SCAN+rVV10": 9.75, "r²SCAN": 9.77, "PBEsol": 10.51, "LDA": 10.23}, "static_permittivity_11": {"r²SCAN+rVV10": 8.53, "r²SCAN": 8.58, "PBEsol": 9.09, "LDA": 8.84}, "optical_permittivity_33": {"r²SCAN+rVV10": 4.44, "r²SCAN": 4.42, "PBEsol": 4.85, "LDA": 4.75}, "optical_permittivity_11": {"r²SCAN+rVV10": 4.3, "r²SCAN": 4.28, "PBEsol": 4.67, "LDA": 4.57}, "e33_C_per_m2": {"r²SCAN+rVV10": 1.86, "r²SCAN": 1.79, "PBEsol": 1.95, "LDA": 2.02}, "e31_C_per_m2": {"r²SCAN+rVV10": -0.47, "r²SCAN": -0.44, "PBEsol": -0.5, "LDA": -0.53}, "e15_C_per_m2": {"r²SCAN+rVV10": -0.17, "r²SCAN": -0.15, "PBEsol": -0.2, "LDA": -0.22}, "d33f_pm_per_V": {"r²SCAN+rVV10": 6.33, "r²SCAN": 6.11, "PBEsol": 7.3, "LDA": 7.26}, "e31f_C_per_m2": {"r²SCAN+rVV10": -1.12, "r²SCAN": -1.05, "PBEsol": -1.25, "LDA": -1.32}, "thickness_coupling_kt2_percent": {"r²SCAN+rVV10": 12.0, "r²SCAN": 11.3, "PBEsol": 13.2, "LDA": 14.0}, "C33_GPa": {"r²SCAN+rVV10": 293, "r²SCAN": 294, "PBEsol": 267, "LDA": 279}, "C11_GPa": {"r²SCAN+rVV10": 338, "r²SCAN": 336, "PBEsol": 314, "LDA": 331}, "C12_GPa": {"r²SCAN+rVV10": 105, "r²SCAN": 102, "PBEsol": 103, "LDA": 110}, "C13_GPa": {"r²SCAN+rVV10": 103, "r²SCAN": 101, "PBEsol": 102, "LDA": 108}, "C44_GPa": {"r²SCAN+rVV10": 120, "r²SCAN": 120, "PBEsol": 110, "LDA": 115}, "sound_speed_along_c_km_per_s": {"r²SCAN+rVV10": 10.29, "r²SCAN": 10.28, "PBEsol": 9.93, "LDA": 10.07}, "gap_eV": {"r²SCAN+rVV10": 3.34, "r²SCAN": 3.35, "PBEsol": 2.7, "LDA": 2.94, "HSE06": 4.14}, "lattice_constants_A": {"r²SCAN+rVV10": [3.179, 4.919], "r²SCAN": [3.183, 4.928], "PBEsol": [3.188, 4.925], "LDA": [3.162, 4.885]}, "what_explains_them_in_r²SCAN+rVV10": {"c_over_a": 1.548, "mean_u": 0.3877, "least_and_most_buckling_of_a_column_A": [0.36, 0.68], "volume_per_cation_site_A3": 21.52, "density_g_per_cm3": 3.142, "by_element": {"Al": {"coordination": 3.9, "bond_A": 1.901, "bader_charge_e": 2.5, "born_charge_11_33_e": [2.56, 2.73], "shift_against_N_pm_per_MV_per_cm": 0.24, "shift_against_N_pm_per_percent_of_strain": 1.08}, "Mg": {"coordination": 3.9, "bond_A": 2.054, "bader_charge_e": 1.7, "born_charge_11_33_e": [1.83, 2.0], "shift_against_N_pm_per_MV_per_cm": 0.29, "shift_against_N_pm_per_percent_of_strain": 1.61}, "Si": {"coordination": 3.9, "bond_A": 1.781, "bader_charge_e": 3.13, "born_charge_11_33_e": [3.1, 3.16], "shift_against_N_pm_per_MV_per_cm": 0.18, "shift_against_N_pm_per_percent_of_strain": 0.7}, "N": {"coordination": 3.7, "bond_A": 1.886, "bader_charge_e": -2.47, "born_charge_11_33_e": [-2.53, -2.68]}}, "mean_stress_in_the_plane_GPa": 8.1, "effective_polar_frequency_11_33_per_cm": [617, 582], "ions'_part_of_the_permittivity_33": {"linear": 5.32, "between fields of ±1 MV/cm": 5.31}, "with_the_ions_clamped": {"e33_C_per_m2": -0.32, "C33_GPa": 429}, "ions'_part_of_e33_C_per_m2": {"linear": 2.18, "between strains of ±0.5%": 2.18}}}}, "changes": {"from": "AlN with Mg on 16.7% of the cation sites and Si on 16.7% of the cation sites, as a (0001) film at 0% biaxial strain", "the wurtzite phase's static permittivity along c": {"r²SCAN+rVV10": 0.38, "r²SCAN": 0.36, "PBEsol": 0.45, "LDA": 0.45, "methods_agree_on_the_sign": "yes"}, "the wurtzite phase's e33, in C/m²": {"r²SCAN+rVV10": 0.41, "r²SCAN": 0.4, "PBEsol": 0.44, "LDA": 0.43, "methods_agree_on_the_sign": "yes"}, "the wurtzite phase's d33 with its plane clamped, in pm/V": {"r²SCAN+rVV10": 2.17, "r²SCAN": 2.1, "PBEsol": 2.58, "LDA": 2.55, "methods_agree_on_the_sign": "yes"}, "the wurtzite phase's thickness coupling kt², in %": {"r²SCAN+rVV10": 5.2, "r²SCAN": 5.0, "PBEsol": 5.8, "LDA": 6.1, "methods_agree_on_the_sign": "yes"}, "the wurtzite phase's C33, in GPa": {"r²SCAN+rVV10": -55, "r²SCAN": -53, "PBEsol": -54, "LDA": -57, "methods_agree_on_the_sign": "yes"}}, "r²SCAN+rVV10_structure_of_the_wurtzite_phase": {"cell_A": [[9.536, 0.0, 0.0], [0.0, 11.011, 0.0], [0.0, 0.0, 9.838]], "fractional_positions": {"Al": "0.9977 0.9946 0.0002; 0.1697 0.2479 0.0023; 0.0036 0.1641 0.2498; 0.9999 0.9975 0.5013; 0.1687 0.2510 0.5031; 0.0010 0.1664 0.7499; 0.1629 0.4162 0.7458; 0.9930 0.6667 0.2484; 0.1686 0.9169 0.2488; 0.0044 0.5007 0.5029; 0.9989 0.6657 0.7485; 0.1645 0.9123 0.7502; 0.3306 0.1636 0.2491; 0.4976 0.4200 0.2496; 0.4981 0.2493 0.5025; 0.3322 0.5030 0.0029; 0.4992 0.7453 0.9967; 0.5037 0.9223 0.2517; 0.5071 0.7548 0.5011; 0.5023 0.9122 0.7547; 0.8364 0.2532 0.9973; 0.6661 0.1687 0.2501; 0.6665 0.0019 0.5019; 0.8349 0.2467 0.5015; 0.6642 0.1710 0.7492; 0.8359 0.4177 0.7466; 0.6672 0.4990 0.9988; 0.8282 0.9196 0.2535; 0.6657 0.5008 0.5023; 0.8335 0.7541 0.5035; 0.6683 0.6656 0.7507; 0.8346 0.9208 0.7527", "Mg": "0.1666 0.4135 0.2454; 0.3360 0.9972 0.9887; 0.3350 0.9979 0.5015; 0.3368 0.1656 0.7473; 0.5021 0.4162 0.7473; 0.3345 0.6718 0.7437; 0.6658 0.0041 0.9946; 0.8268 0.7525 0.9930", "Si": "0.0010 0.4995 0.0008; 0.1703 0.7426 0.0007; 0.1564 0.7501 0.5004; 0.4988 0.2574 0.0045; 0.3355 0.6625 0.2514; 0.3262 0.4957 0.5060; 0.8338 0.4180 0.2507; 0.6691 0.6655 0.2559", "N": "0.9987 0.9957 0.1953; 0.1646 0.2391 0.1905; 0.0008 0.1656 0.4419; 0.1722 0.4239 0.4509; 0.0030 0.0014 0.6920; 0.1542 0.2561 0.6929; 0.0020 0.1658 0.9456; 0.1569 0.4223 0.9520; 0.9788 0.5022 0.1830; 0.1756 0.7390 0.1878; 0.0059 0.6670 0.4408; 0.1534 0.8960 0.4381; 0.9984 0.5020 0.6925; 0.1516 0.7507 0.6751; 0.0198 0.6532 0.9488; 0.1522 0.8906 0.9465; 0.3337 0.9956 0.2056; 0.5021 0.2558 0.1895; 0.3328 0.1795 0.4391; 0.4885 0.4293 0.4435; 0.3311 0.9838 0.7105; 0.5118 0.2474 0.6840; 0.3458 0.1871 0.9573; 0.4983 0.4148 0.9636; 0.3423 0.5147 0.1951; 0.5015 0.7345 0.2036; 0.3197 0.6631 0.4370; 0.5141 0.9102 0.4392; 0.3217 0.4976 0.6791; 0.5153 0.7502 0.6850; 0.3232 0.6676 0.9541; 0.5050 0.8997 0.9432; 0.6685 0.0053 0.2036; 0.8337 0.2653 0.1941; 0.6685 0.1723 0.4402; 0.8373 0.4191 0.4303; 0.6689 0.0035 0.6958; 0.8356 0.2522 0.6942; 0.6586 0.1932 0.9464; 0.8463 0.4249 0.9444; 0.6769 0.5039 0.2017; 0.8199 0.7454 0.2074; 0.6689 0.6636 0.4340; 0.8341 0.9170 0.4469; 0.6822 0.5051 0.6874; 0.8357 0.7499 0.6963; 0.6535 0.6544 0.9413; 0.8424 0.9234 0.9375"}}, "run_times": ["one phase's search with PET-MAD, and its r²SCAN+rVV10 relaxations in our DFT code, 2 runs (96 atoms): 197 to 294 s each on 4 vCPUs (AMD EPYC).", "one phase's r²SCAN+rVV10 relaxations in our DFT code as a clamped film, with starts and steps from PET-MAD (96 atoms): 133 s on 4 vCPUs (AMD EPYC).", "r²SCAN+rVV10 relaxations and responses to fields and strains, for 1 phase, in our DFT code (96 atoms): 1,010 s on 16 vCPUs (AMD EPYC).", "the phases relaxed again in r²SCAN, in our DFT code, with steps from PET-MAD (96 atoms): 166 s on 8 vCPUs (Intel Xeon).", "r²SCAN relaxations and responses to fields and strains, for 1 phase, in our DFT code (96 atoms): 569 s on 16 vCPUs (Intel Xeon).", "the phases relaxed again in PBEsol, in our DFT code, with steps from PET-MAD (96 atoms): 48 s on 8 vCPUs (AMD EPYC).", "PBEsol relaxations and responses to fields and strains, for 1 phase, in our DFT code (96 atoms): 865 s on 16 vCPUs (AMD EPYC).", "the phases relaxed again in LDA, in our DFT code, with steps from PET-MAD (96 atoms): 51 s on 8 vCPUs (AMD EPYC).", "LDA relaxations and responses to fields and strains, for 1 phase, in our DFT code (96 atoms): 278 s on 16 vCPUs (AMD EPYC).", "HSE06 single points in our DFT code, with a search for lower electronic states (96 atoms): 11 s on one H100."]}